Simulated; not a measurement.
{"formula": "PrOs2B2", "space_group": "Fddd", "property": "Raman spectrum", "method": {"name": "harmonic modes at Γ, from force constants by perturbation theory in r²SCAN", "program": "Our DFT code, with our own scripts for the modes and their symmetries", "known_error": "In our tests on 8 metals, half of 23 measured Raman lines were met within 2.1%, but three were 13 to 15% off."}, "notes": ["Only a few kinds of bond are examined in naming a mode's motion, so it may also stretch others.", "The lines' areas aren't calculated.", "The k-points can move a metal's low modes far: in our tests a denser mesh raised one by half in one metal, and made a large imaginary one real in another.", "Our tests of these vibrations against measurement had no crystal with a partly filled 4f shell in the core.", "The values leave out spin–orbit coupling.", "The remaining notes are on the crystal's structure and ground state.", "Pr is calculated as trivalent, with its 4f electrons held in the core, so their moment and levels are left out. Its PAW file is pslibrary's, regenerated with an added f projector that was set by agreement with VASP.", "The ground state's values with spin–orbit coupling are our DFT code's without it, plus the changes that VASP finds in r²SCAN, since our DFT code can't add it with our PAW files that hold 4f electrons in the core."], "caution": "Some of these results are doubtful; see the notes after them.", "structure": {"origin_choice": 2, "cell": {"a": 6.591, "b": 9.169, "c": 10.071}, "sites": [["Pr", "8a", 0.125, 0.125, 0.125], ["Os", "16g", 0.125, 0.125, 0.4886], ["B", "16f", 0.125, 0.4414, 0.125]], "relaxed_in": "r²SCAN", "starting_structure": "a calculated one from the Materials Project"}, "values": {"lines_allowed_by_symmetry": 15, "strongest_line_cm-1": null, "strongest_line_percent_of_area": null, "strongest_line_efficiency_1e-9_per_cm_per_sr": null, "total_efficiency_1e-9_per_cm_per_sr": null, "lines": [{"frequency_cm-1": 109, "symmetry": "B1g", "kinetic_energy_and_motion": "Pr 98%"}, {"frequency_cm-1": 112, "symmetry": "B3g", "kinetic_energy_and_motion": "Pr 66%, Os 33%"}, {"frequency_cm-1": 131, "symmetry": "B1g", "kinetic_energy_and_motion": "Os 97%"}, {"frequency_cm-1": 132, "symmetry": "B3g", "kinetic_energy_and_motion": "Os 68%, Pr 29%"}, {"frequency_cm-1": 133, "symmetry": "B2g", "kinetic_energy_and_motion": "Pr 57%, Os 43%"}, {"frequency_cm-1": 147, "symmetry": "B2g", "kinetic_energy_and_motion": "Os 55%, Pr 43%"}, {"frequency_cm-1": 187, "symmetry": "B3g", "kinetic_energy_and_motion": "Os 94%"}, {"frequency_cm-1": 191, "symmetry": "Ag", "kinetic_energy_and_motion": "Os 98%"}, {"frequency_cm-1": 220, "symmetry": "B2g", "kinetic_energy_and_motion": "Os 100%"}, {"frequency_cm-1": 373, "symmetry": "B3g", "kinetic_energy_and_motion": "B 97%"}, {"frequency_cm-1": 373, "symmetry": "B1g", "kinetic_energy_and_motion": "B 99%"}, {"frequency_cm-1": 515, "symmetry": "B2g", "kinetic_energy_and_motion": "B 98%; stretches Os–B"}, {"frequency_cm-1": 544, "symmetry": "Ag", "kinetic_energy_and_motion": "B 98%; stretches Os–B"}, {"frequency_cm-1": 715, "symmetry": "B3g", "kinetic_energy_and_motion": "B 97%; stretches Os–B"}, {"frequency_cm-1": 786, "symmetry": "B1g", "kinetic_energy_and_motion": "B 99%; stretches Os–B"}], "optical_modes_by_where_symmetry_allows_them": {"Raman": "2Ag + 4B1g + 4B2g + 5B3g", "infrared": "3B1u + 3B2u + 4B3u", "neither Raman nor infrared": "2Au"}}, "ground_state": {"method": "r²SCAN", "program": "our DFT code", "energy_above_hull_meV_per_atom": 0, "magnetic_order_without_4f_moments": "none"}, "notes_on_the_results": {"notes": ["In r²SCAN the crystal has no gap, so any laser would be in resonance.", "A separate calculation of its harmonic spectrum, by frozen waves, found no imaginary mode at its own wavevectors."]}, "run_times": {"this_property": ["Our DFT code, r²SCAN DFPT Γ-point phonons with their ground state (10 atoms, 576 k-points): 16 min on 16 vCPUs (Intel Xeon)."]}}